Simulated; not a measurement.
{"formula": "NaY(CO3)F2", "space_group": "Pnma", "property": "orbital make-up of the electronic states", "method": {"name": "r²SCAN, with Löwdin's projections of the states", "program": "our DFT code", "known_error": "In our tests on 61 crystals, our DFT code and VASP agreed within 0.05 eV on a centre and 1 point on a share nine times in ten, but another choice of orbitals often changes a share by 10 to 60% of itself, and typically moves a centre by 0.1 eV, or by 0.3 for an early metal's d and 0.7 for a metal's p."}, "notes": ["Our DFT code projects the states on free atoms' orbitals, made orthogonal by Löwdin's method, and our own script averages over energy, so counts and shares are approximate.", "A shell's centre is the mean energy of the middle 80% of its filled states, over all its element's atoms, and its marks are the means around their 10% and 90% points. Its count includes its share of the bonds, so a formally empty shell has one too.", "What a shell has below the lowest energy that is counted, as in the 2s bands of N, O and F, is left out, so its count can be short.", "Energies are from the valence-band top, and states are counted down to −12 eV. A shell may have gaps between its marks, so its centre is a mean and needn't be a level. Weight in a distant band can pull a mark far out, and the centre too.", "The shares of the highest filled and the lowest empty state are means over any states that are degenerate with them. Those within 0.3 eV can differ, since a flatter band nearby can outweigh that state.", "The rest of the states lies in shells that aren't named, such as most elements' outer s, or in no orbital, as between the atoms. Most metals' empty p shells aren't projected on, so their neighbours' counts and shares take in part of that weight.", "The d shell of Y is wide enough to take in part of the neighbours' states, so its weight in the filled states can be too high.", "The remaining notes are on the crystal's structure and ground state.", "The gap in r²SCAN is typically 20 to 30% too narrow, by our tests."], "structure": {"cell": {"a": 6.309, "b": 6.955, "c": 9.157}, "sites": [["Na", "4c", 0.1699, 0.25, 0.2178], ["Y", "4c", 0.0113, 0.25, 0.5773], ["C", "4c", 0.4579, 0.25, 0.5585], ["O", "4c", 0.1571, 0.25, 0.9567], ["O", "4c", 0.3346, 0.25, 0.447], ["O", "4c", 0.3672, 0.25, 0.6858], ["F", "8d", 0.0437, 0.5605, 0.6307]], "relaxed_in": "r²SCAN", "starting_structure": "a measured one from the Crystallography Open Database"}, "values": {"filled_shells": {"Y 4d": {"electrons_per_atom": 1.0, "centre_eV": -3.72, "lower_mark_eV": -6.5, "upper_mark_eV": -0.9}, "C 2p": {"electrons_per_atom": 1.4, "centre_eV": -5.52, "lower_mark_eV": -6.1, "upper_mark_eV": -4.8}, "O 2p": {"electrons_per_atom": 4.8, "centre_eV": -2.68, "lower_mark_eV": -6.6, "upper_mark_eV": -0.4}, "F 2p": {"electrons_per_atom": 5.6, "centre_eV": -3.15, "lower_mark_eV": -4.1, "upper_mark_eV": -2.4}}, "shares_within_0.3_eV_of_the_valence_band_top_percent": {"O 2p": 93, "Y 4d": 4, "F 2p": 2, "the rest": 2}, "shares_within_0.3_eV_of_the_conduction_band_bottom_percent": {"Y 4d": 48, "C 2p": 30, "O 2p": 14, "F 2p": 4, "the rest": 4}, "shares_of_the_highest_filled_state_percent": {"O 2p": 97, "Y 4d": 1, "the rest": 2}, "shares_of_the_lowest_empty_state_percent": {"Y 4d": 50, "C 2p": 31, "O 2p": 11, "F 2p": 6, "the rest": 2}}, "ground_state": {"method": "r²SCAN", "program": "our DFT code", "energy_above_hull_meV_per_atom": 0, "magnetic_order": "none"}, "run_times": {"this_property": ["Our DFT code, r²SCAN single point with density of states (32 atoms, 48 k-points, 432-point k-mesh for the density of states): 43 s on 16 vCPUs (AMD EPYC)."]}}